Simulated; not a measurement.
{"formula": "ZnN6O14", "space_group": "Fdd2", "property": "spin–orbit splittings at the band edges", "method": {"name": "r²SCAN with spin–orbit coupling", "program": "dft", "known_error": "In our tests on 11 semiconductors with no atom heavier than tellurium, r²SCAN's split-off energies were typically 5% under the measured ones (in Carrier and Wei, arXiv:cond-mat/0403409), while its gaps are usually too narrow, and its spin splittings have had only one test against measurement (Sakano et al., arXiv:1205.3005)."}, "notes": ["The bands, and so the gap, were made self-consistent with spin–orbit coupling, with no atom moved.", "Coordinates of k are in the reciprocal axes of the conventional cell.", "The remaining notes are on the crystal's structure and ground state.", "The gap of an oxide of Zn, Cd, In or tetravalent Sn in r²SCAN+rVV10 is often half the real one."], "structure": {"cell": {"a": 14.926, "b": 23.758, "c": 5.74}, "sites": [["Zn", "8a", 0, 0, -0.0018], ["N", "16b", 0.0087, 0.1747, 0.6437], ["N", "16b", 0.0991, 0.4347, 0.1624], ["N", "16b", 0.1036, 0.0594, 0.2478], ["O", "16b", 0.0203, 0.0645, 0.2765], ["O", "16b", 0.0254, 0.1797, 0.4605], ["O", "16b", 0.03, 0.4345, 0.2894], ["O", "16b", 0.0912, 0.3376, 0.5996], ["O", "16b", 0.1113, 0.2291, 0.8647], ["O", "16b", 0.1243, 0.1384, 0.8348], ["O", "16b", 0.1225, 0.2717, 0.3465]], "relaxed_in": "r²SCAN+rVV10", "starting_structure": "a calculated one from the Open Quantum Materials Database"}, "values": {"r²SCAN_gap_without_the_coupling_eV": 1.71, "r²SCAN_gap_with_the_coupling_eV": 1.71, "valence_top_at": "near k = (0.79, 0.13, 0.04)", "conduction_bottom_at": "near k = (0.96, 0.87, 0.38)", "valence_spin_splitting_meV": 1, "conduction_spin_splitting_meV": 0}, "ground_state": {"method": "r²SCAN+rVV10", "program": "dft", "energy_above_hull_meV_per_atom": 50, "magnetic_order": "none"}, "notes_on_the_results": {"notes": ["Without the coupling, neither edge is a threefold level that lies clear of the other bands, so no split-off energy is given.", "Spins at the valence edge: the band's two branches lie 1.0 meV apart. The edge lies 0.104 Å⁻¹ from the zone-boundary point k = (1, 0, 0), where time reversal makes them meet, and 3.8 meV higher than the band there. That is more than the splitting, so the edge has been moved by something else, and no linear coefficient describes it.", "Spins at the conduction edge: the band's two branches lie within 1 meV of each other. The edge is a valley away from the k-points at which time reversal makes them meet, so it has no linear coefficient. Of such points the band comes nearest to the edge at the zone-boundary point k = (0.5, 0.5, 0.5), 16 meV higher, near which its branches part by 2αk, with α of 0.09 eV Å roughly along [3 0 −1] and next to nothing across it."]}, "run_times": {"this_property": ["r²SCAN single point (42 atoms, 20 k-points): 27 s on 4 vCPUs (Intel Xeon).", "r²SCAN single point (42 atoms, 80 k-points): 22 s on 16 vCPUs (Intel Xeon).", "r²SCAN single point with band energies, 2 runs (42 atoms, 20 k-points): 23 s (bands at 38 k-points) and 24 s (bands at 46 k-points) on 16 vCPUs (Intel Xeon).", "r²SCAN+SOC single point with band energies (42 atoms, 20 k-points, with a search for the band edges over many further k-points): 3.9 min on 16 vCPUs (Intel Xeon).", "Together these used 82 vCPU-minutes."]}}